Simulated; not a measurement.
{"material": "amorphous SiO₂/largely crystalline HfO₂ with an oxide layer of 75% Ca and 25% Sr", "family": "dipole layers between amorphous silica and largely crystalline hafnia", "design": {"dopant": "Sr", "codopant": "Ca", "share": 75}, "added_cations_1e14_per_cm2": {"Ca": 5.44, "Sr": 1.81}, "method": "Learned potentials made this structure. NEP89 quenched the two films, and PET-MAD relaxed them, and then, with every mass set to 25 u, melted the middle of the stack at 5000 K, held it at 3200 K for 4.5 ps, cooled it to 1400 K in 9 ps and then to 100 K, and relaxed it. r²SCAN at 500 eV (PAW, Γ point, dipole correction) then relaxed it for up to 12 steps, towards 0.12 eV/Å. Atoms tagged 0 stayed where the potentials put them, and those tagged 2 moved as one body. The undoped stacks' and crystalline oxides' values were calculated beforehand in the DFT code, with the same PAW files. A threshold shift is the vacuum step of a blank, which is the same stack with a layer of HfO₂, less this stack's.", "check_against_measurements": "This method missed its check: for six elements, differences between mean shifts were 0.32 V off, where 0.25 was allowed and predicting no change gives 0.44. That supports a large change's direction, and not its size. The other quantities are unchecked. No measured shift was compared for Ca. Measured with Sr alone, in other stacks: the most negative of five caps of unknown dose (Kirsch et al., Applied Physics Letters, 2008), whose shifts were 0.25 to 0.6 V in size (Sivasubramani et al., VLSI Symposium 2007).", "limits": "There is no silicon channel, gate metal or fixed charge, and the layer was put at the interface by hand. The potentials have no explicit long-range electrostatics. PET-MAD's energies favour large dipoles more than r²SCAN's do, so it probably exaggerates differences between layers. The slab's free faces can set its gap. The melt's height is fixed by an assumed volume for each oxide, which the added thickness mostly repeats.", "note": "This is one small glass. Its step scatters from glass to glass by 0.6 to 1.2 V, depending on the layer, so only the mean of many is a prediction. A state's shares are as the DFT code divides it among the atoms, and another division would give other shares.", "zero_of_the_shifts": "The blank only adds HfO₂ to HfO₂, which should shift nothing, yet its vacuum step lies 0.26 ± 0.05 V from that of the stack with no layer, for an unknown cause. So the zero of these shifts is unsure by about that much, and those from the blank were mostly more negative than the measured ones.", "threshold_shift_of_all_cells_V": {"mean": -0.994, "standard_error": 0.088, "cells": 128, "mean_from_the_stack_with_no_layer": -0.729}, "r2SCAN": {"vacuum_step_hafnia_less_silica_eV": 0.743, "slab_gap_eV": 3.394, "highest_filled_state_shares": {"O": 0.95, "Si": 0.0, "Hf": 0.04, "Sr": 0.0, "Ca": 0.0}, "lowest_empty_state_shares": {"O": 0.68, "Si": 0.16, "Hf": 0.0, "Sr": 0.0, "Ca": 0.16}, "threshold_shift_V": -2.742, "largest_force_left_eV_per_angstrom": 0.093, "dopants": {"Ca": {"effective_coordination_number": 4.22, "oxygen_bond_angstrom": 2.318, "share_of_its_oxygens_on_Si": 0.59, "share_of_its_oxygens_on_Hf": 0.41}, "Sr": {"effective_coordination_number": 4.72, "oxygen_bond_angstrom": 2.524, "share_of_its_oxygens_on_Si": 0.5, "share_of_its_oxygens_on_Hf": 0.6}}, "Si_O_Si_bridges": 42, "oxygens_on_one_Si": 12, "O_O_bonds": 0}, "HSE06_on_that_structure": {"vacuum_step_hafnia_less_silica_eV": 0.703, "slab_gap_eV": 4.38}, "structure_from_the_learned_potentials": {"cell_angstrom": [10.5, 10.5, 29.0], "elements": "O O O O Si O O Si O O O Si O O Si O O Si O O O O O O O O O O Si O Si O Si O O Si O Si O O O O Si O Si O O Si O O Si Si Si O O Si O O O O O Si Si O Si Si O Si Si Si O O O O O O O O O O O Hf Hf O Hf Hf O O O O O O O O O O O O O Hf O Hf O Hf O O O Hf O O O O Hf O O O O O Hf O Hf O Hf Hf Hf Hf Hf Hf Hf Hf O O O Hf Hf O O Hf O O O Hf O Hf Sr Ca Ca O O O Sr Ca Ca Ca O O O Ca O O", "tags": "1011110101001111001100110100100110001000100101010101011100000001010010011121111122212121112221212222221212111222111122121121111121221222222211121111111111111111", "positions_angstrom": [[1.148, 2.109, 9.829], [8.316, 8.392, 5.58], [6.162, 5.776, 13.181], [2.014, 1.158, 12.013], [1.618, 2.59, 11.325], [8.175, 4.253, 12.359], [6.318, 6.711, 5.401], [4.43, 3.606, 10.492], [1.421, 1.264, 5.655], [6.344, 3.346, 14.169], [6.534, 1.057, 6.08], [5.37, 5.598, 6.093], [3.877, 10.42, 10.53], [4.376, 4.919, 9.558], [0.726, 8.608, 12.917], [0.362, 3.348, 12.05], [9.181, 1.003, 5.721], [1.27, 0.757, 8.952], [7.53, 7.043, 15.022], [8.816, 1.748, 12.131], [0.269, 9.429, 5.856], [5.67, 9.144, 5.888], [0.043, 7.813, 11.57], [3.168, 7.314, 9.3], [2.613, 5.385, 7.696], [5.873, 8.433, 13.563], [7.86, 4.992, 8.257], [8.038, 2.604, 7.438], [6.918, 7.201, 13.548], [3.978, 0.631, 5.856], [2.709, 4.539, 6.312], [9.292, 6.298, 10.064], [2.463, 10.311, 11.233], [3.137, 3.019, 6.609], [5.168, 0.045, 8.153], [8.206, 8.943, 8.48], [1.359, 9.988, 9.959], [0.126, 0.5, 6.238], [1.202, 4.577, 5.719], [2.591, 0.856, 8.025], [2.952, 3.497, 11.238], [9.595, 8.329, 7.901], [6.825, 8.054, 6.162], [8.01, 7.485, 12.303], [2.78, 1.459, 6.524], [4.711, 2.251, 9.634], [8.992, 4.563, 5.918], [9.013, 7.522, 11.075], [10.44, 6.802, 5.927], [6.447, 0.34, 10.481], [10.389, 5.257, 6.4], [2.603, 1.626, 16.073], [3.793, 6.082, 8.536], [1.264, 1.339, 15.259], [9.271, 3.665, 10.058], [6.569, 4.185, 12.838], [3.939, 5.173, 5.424], [8.042, 10.459, 7.914], [7.034, 8.044, 7.791], [0.086, 0.824, 7.851], [4.993, 6.322, 7.493], [9.786, 8.22, 6.286], [7.77, 4.099, 6.908], [8.454, 8.763, 10.105], [9.235, 4.966, 9.127], [5.123, 0.65, 9.696], [6.305, 4.276, 6.249], [5.329, 0.082, 6.53], [9.225, 3.2, 11.641], [7.97, 1.132, 6.803], [10.423, 5.112, 8.035], [2.218, 9.056, 12.204], [1.991, 7.05, 19.582], [9.997, 3.447, 19.895], [5.811, 7.02, 23.545], [9.992, 7.084, 19.972], [4.705, 3.54, 19.917], [7.465, 1.812, 18.032], [4.72, 0.015, 19.966], [4.92, 8.935, 17.93], [8.574, 1.769, 21.782], [1.854, 8.766, 23.171], [4.44, 0.017, 22.072], [4.83, 1.752, 17.991], [9.688, 3.519, 22.072], [6.117, 5.278, 19.46], [5.852, 5.264, 21.589], [7.528, 5.459, 17.892], [7.258, 3.603, 19.657], [7.294, 7.016, 19.85], [8.253, 7.015, 23.597], [3.002, 0.017, 23.596], [3.325, 5.267, 21.784], [4.97, 5.033, 17.778], [0.561, 7.019, 23.543], [2.216, 1.653, 17.743], [5.811, 3.516, 23.547], [0.604, 8.765, 21.586], [3.002, 3.516, 23.599], [1.853, 5.266, 23.171], [8.253, 0.016, 23.595], [7.106, 8.766, 23.172], [7.537, 8.62, 17.899], [1.854, 1.764, 23.171], [2.008, 0.011, 19.627], [0.602, 5.267, 21.585], [9.951, 0.025, 19.871], [0.913, 8.77, 19.439], [4.724, 6.986, 19.73], [3.325, 1.768, 21.783], [8.576, 8.766, 21.782], [8.573, 5.268, 21.781], [8.76, 7.022, 18.411], [7.97, 0.165, 16.059], [3.432, 3.019, 16.038], [10.062, 8.755, 17.864], [8.252, 3.518, 23.599], [5.852, 1.759, 21.589], [3.568, 7.032, 17.924], [0.601, 1.758, 21.587], [3.518, 3.564, 18.095], [7.233, 10.484, 19.632], [7.104, 1.765, 23.173], [6.163, 8.75, 19.511], [3.551, 10.469, 18.239], [0.978, 5.263, 19.416], [0.763, 1.741, 19.408], [8.689, 3.576, 18.115], [4.439, 3.518, 22.075], [6.12, 1.81, 19.537], [3.002, 7.016, 23.597], [5.853, 8.764, 21.589], [2.332, 8.764, 17.754], [9.69, 0.018, 22.07], [7.105, 5.266, 23.173], [3.325, 8.767, 21.782], [0.562, 3.519, 23.541], [4.44, 7.019, 22.072], [5.812, 0.018, 23.545], [0.561, 0.017, 23.543], [8.188, 3.465, 16.186], [8.584, 0.063, 18.065], [2.002, 3.46, 19.511], [9.69, 7.017, 22.07], [0.799, 9.4, 15.831], [3.675, 7.639, 14.01], [6.522, 5.145, 15.862], [10.035, 5.33, 18.018], [9.966, 1.724, 17.828], [3.56, 0.279, 16.08], [9.517, 1.908, 14.815], [6.334, 1.924, 16.052], [6.27, 8.757, 16.011], [1.123, 7.648, 9.416], [5.615, 3.759, 11.589], [10.18, 9.704, 13.382], [1.361, 7.74, 14.104], [7.79, 10.327, 12.04], [4.305, 7.169, 16.032], [2.422, 5.317, 17.836]]}, "structure_after_r2SCAN": {"cell_angstrom": [10.5, 10.5, 29.0], "elements": "O O O O Si O O Si O O O Si O O Si O O Si O O O O O O O O O O Si O Si O Si O O Si O Si O O O O Si O Si O O Si O O Si Si Si O O Si O O O O O Si Si O Si Si O Si Si Si O O O O O O O O O O O Hf Hf O Hf Hf O O O O O O O O O O O O O Hf O Hf O Hf O O O Hf O O O O Hf O O O O O Hf O Hf O Hf Hf Hf Hf Hf Hf Hf Hf O O O Hf Hf O O Hf O O O Hf O Hf Sr Ca Ca O O O Sr Ca Ca Ca O O O Ca O O", "tags": "1011110101001111001100110100100110001000100101010101011100000001010010011121111122212121112221212222221212111222111122121121111121221222222211121111111111111111", "positions_angstrom": [[1.159, 2.107, 9.822], [8.316, 8.392, 5.58], [6.165, 5.834, 12.989], [2.066, 1.129, 11.969], [1.642, 2.569, 11.323], [8.202, 4.284, 12.273], [6.318, 6.711, 5.401], [4.429, 3.586, 10.454], [1.421, 1.264, 5.655], [6.302, 3.418, 14.027], [6.534, 1.057, 6.08], [5.37, 5.598, 6.093], [3.908, 10.377, 10.488], [4.349, 4.902, 9.527], [0.788, 8.545, 12.818], [0.38, 3.328, 12.028], [9.181, 1.003, 5.721], [1.27, 0.757, 8.952], [7.519, 7.081, 14.884], [8.815, 1.75, 12.086], [0.269, 9.429, 5.856], [5.67, 9.144, 5.888], [0.126, 7.745, 11.469], [3.188, 7.328, 9.279], [2.613, 5.385, 7.696], [5.919, 8.489, 13.349], [7.86, 4.992, 8.257], [8.038, 2.604, 7.438], [6.93, 7.236, 13.416], [3.978, 0.631, 5.856], [2.709, 4.539, 6.312], [9.292, 6.312, 10.01], [2.498, 10.283, 11.191], [3.137, 3.019, 6.609], [5.168, 0.045, 8.153], [8.206, 8.943, 8.48], [1.37, 9.975, 9.93], [0.126, 0.5, 6.238], [1.202, 4.577, 5.719], [2.591, 0.856, 8.025], [2.968, 3.493, 11.225], [9.595, 8.329, 7.901], [6.825, 8.054, 6.162], [8.093, 7.494, 12.256], [2.78, 1.459, 6.524], [4.688, 2.223, 9.608], [8.992, 4.563, 5.918], [9.069, 7.535, 11.031], [10.44, 6.802, 5.927], [6.482, 0.339, 10.466], [10.389, 5.257, 6.4], [2.759, 1.705, 15.786], [3.793, 6.082, 8.536], [1.441, 1.428, 14.936], [9.311, 3.655, 10.025], [6.589, 4.237, 12.714], [3.939, 5.173, 5.424], [8.042, 10.459, 7.914], [7.034, 8.044, 7.791], [0.086, 0.824, 7.851], [4.993, 6.322, 7.493], [9.786, 8.22, 6.286], [7.77, 4.099, 6.908], [8.486, 8.779, 10.086], [9.235, 4.966, 9.127], [5.148, 0.637, 9.698], [6.305, 4.276, 6.249], [5.329, 0.082, 6.53], [9.245, 3.194, 11.612], [7.97, 1.132, 6.803], [10.423, 5.112, 8.035], [2.282, 8.999, 12.118], [2.099, 7.101, 19.295], [10.094, 3.494, 19.576], [5.921, 7.083, 23.253], [10.102, 7.149, 19.663], [4.808, 3.599, 19.628], [7.592, 1.87, 17.782], [4.83, 0.078, 19.677], [5.001, 8.981, 17.667], [8.683, 1.832, 21.491], [1.963, 8.828, 22.88], [4.55, 0.08, 21.78], [4.936, 1.808, 17.724], [9.797, 3.582, 21.78], [6.224, 5.345, 19.202], [5.961, 5.326, 21.297], [7.622, 5.517, 17.63], [7.357, 3.669, 19.39], [7.411, 7.084, 19.565], [8.362, 7.078, 23.306], [3.111, 0.079, 23.304], [3.434, 5.33, 21.492], [5.041, 5.121, 17.537], [0.67, 7.081, 23.252], [2.325, 1.714, 17.438], [5.921, 3.579, 23.255], [0.713, 8.828, 21.295], [3.111, 3.579, 23.308], [1.962, 5.329, 22.88], [8.362, 0.079, 23.304], [7.215, 8.828, 22.881], [7.63, 8.691, 17.612], [1.963, 1.827, 22.88], [2.101, 0.085, 19.34], [0.711, 5.33, 21.293], [10.043, 0.095, 19.556], [1.01, 8.829, 19.16], [4.831, 7.05, 19.469], [3.434, 1.831, 21.491], [8.685, 8.829, 21.491], [8.682, 5.33, 21.49], [8.855, 7.088, 18.112], [7.982, 0.235, 15.764], [3.6, 3.09, 15.772], [10.165, 8.828, 17.565], [8.362, 3.581, 23.307], [5.961, 1.821, 21.298], [3.658, 7.071, 17.696], [0.711, 1.82, 21.296], [3.614, 3.624, 17.843], [7.338, 10.534, 19.359], [7.214, 1.828, 22.882], [6.267, 8.806, 19.237], [3.657, 10.533, 17.983], [1.064, 5.318, 19.127], [0.852, 1.798, 19.1], [8.767, 3.659, 17.854], [4.548, 3.58, 21.784], [6.229, 1.868, 19.266], [3.111, 7.079, 23.305], [5.962, 8.827, 21.297], [2.437, 8.825, 17.504], [9.8, 0.08, 21.778], [7.214, 5.329, 22.882], [3.434, 8.829, 21.49], [0.671, 3.581, 23.249], [4.549, 7.081, 21.781], [5.921, 0.08, 23.253], [0.67, 0.08, 23.252], [8.232, 3.542, 15.933], [8.672, 0.107, 17.799], [2.095, 3.505, 19.228], [9.799, 7.08, 21.778], [1.013, 9.511, 15.636], [3.738, 7.49, 13.779], [6.506, 5.199, 15.693], [10.13, 5.392, 17.72], [10.086, 1.754, 17.468], [3.688, 0.334, 15.81], [9.642, 1.98, 14.75], [6.392, 1.978, 15.827], [6.294, 8.868, 15.774], [1.135, 7.635, 9.356], [5.67, 3.769, 11.459], [10.244, 9.667, 13.202], [1.414, 7.683, 14.0], [7.778, 10.312, 12.111], [4.377, 7.188, 15.782], [2.5, 5.361, 17.562]]}, "run_times": ["melt and quench of 2 cells with the learned potential PET-MAD, 64 runs (160 atoms): 1,913 to 5,039 s each on 4 vCPUs (AMD EPYC, Intel Xeon).", "r²SCAN relaxation, 128 runs (160 atoms): 140 to 830 s each on 16 vCPUs (AMD EPYC, Intel Xeon).", "HSE06 single point, 4 runs (160 atoms): 437 to 638 s each on 16 vCPUs (AMD EPYC)."]}